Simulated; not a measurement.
{"formula": "Y4HfIr5", "space_group": "P4/mmm", "property": "Mössbauer parameters", "of": {"nucleus": "193Ir"}, "method": {"name": "r²SCAN", "program": "dft", "known_error": "These runs use's own PAW data, which differ from the ground state's."}, "notes": ["Spin–orbit coupling is left out, which can move the gradients at and beside Hf and Ir. In our tests it moved some heavy elements' by next to nothing, and Bi's in Bi₂Se₃ by over half."], "caution": "Some of these results are doubtful; see the notes after them.", "values": {"sites": {"Ir1": {"isomer_shift_mm_per_s": 1.43, "quadrupole_splitting_mm_per_s": 1.97, "Vzz_1e21_V_per_m2": 12.8, "asymmetry": 0, "Vzz_axis": "along c"}, "Ir2": {"isomer_shift_mm_per_s": 1.18, "quadrupole_splitting_mm_per_s": -0.91, "Vzz_1e21_V_per_m2": -5.89, "asymmetry": 0, "Vzz_axis": "along c (towards a neighbouring Ir)"}, "Ir3": {"isomer_shift_mm_per_s": 1.45, "quadrupole_splitting_mm_per_s": 1.88, "Vzz_1e21_V_per_m2": 12.2, "asymmetry": 0, "Vzz_axis": "along c"}}, "mean_isomer_shift_mm_per_s": 1.34}, "structure": {"cell": {"a": 3.312, "c": 17.715}, "sites": [["Y", "2g", 0, 0, 0.1971], ["Y", "2g", 0, 0, 0.399], ["Hf", "1a", 0, 0, 0], ["Ir", "1d", 0.5, 0.5, 0.5], ["Ir", "2h", 0.5, 0.5, 0.0863], ["Ir", "2h", 0.5, 0.5, 0.2959]], "relaxed_in": "r²SCAN", "starting_structure": "a calculated one from the Alexandria database"}, "ground_state": {"method": "r²SCAN", "program": "dft", "energy_above_hull_meV_per_atom": 3, "magnetic_order": "none"}, "notes_on_the_results": {"notes": ["The parameters are for atoms at rest. Velocities are for the γ ray of 73 keV. The splitting has the sign of eQVzz, for the ground level's tabulated quadrupole moment Q of +751 mb (Stone, IAEA, INDC(NDS)-0833, 2021). A site's number counts its element's sites in the structure's order.", "At Ir2, a coarser mesh of k-points changes the quadrupole splitting by 0.05 mm/s.", "By Löwdin's projections in the DFT code, Ir1's d orbitals hold 8.14 electrons, and dxy + dx²−y² − (dxz + dyz)/2 − dz² is −0.08, with z along the axis of Vzz; Ir2's d orbitals hold 8.09 electrons, and dxy + dx²−y² − (dxz + dyz)/2 − dz² is −0.07, with z along the axis of Vzz; Ir3's d orbitals hold 8.13 electrons, and dxy + dx²−y² − (dxz + dyz)/2 − dz² is −0.08, with z along the axis of Vzz. These counts move charge from anions to cations, so they compare only between sites with like neighbours, and to about 0.03 electron. A positive imbalance makes Vzz more positive, but uneven p orbitals, which aren't counted, often outweigh it.", "The isomer shift is against Ir metal, from the density at the nucleus by a straight line that is fitted to the measured shifts of 7 sites. So few sites make the known error itself unsure, and five of them are complex ions, which we calculated in salts of our own choice."]}, "run_times": {"this_property": ["r²SCAN single point with electric field gradients (10 atoms, 2,028 k-points): 2.7 min on 4 vCPUs (Intel Xeon).", "r²SCAN single point with electric field gradients on a coarser k-mesh as a check (10 atoms, 968 k-points): 2.2 min on 4 vCPUs (Intel Xeon).", "r²SCAN single point (10 atoms, 484 k-points): 24 s on 4 vCPUs (AMD EPYC).", "Together these used 21 vCPU-minutes."]}}